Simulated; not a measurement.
{"formula": "Cs2C3HO3N3·2H2O", "space_group": "Imm2", "property": "band gap under pressure", "method": {"name": "r²SCAN, from cells of slightly less and more volume with the shape and atoms relaxed, at 0 K", "program": "dft", "known_error": "In our tests of r²SCAN on nine mostly stiff crystals without moments, the gap's dE/d ln V was on average 1.0 eV from the measured one and its dE/dP 7 meV per GPa, though a soft crystal's error per GPa can be many times that."}, "notes": ["The remaining notes are on the crystal's structure and ground state.", "The gap in r²SCAN is typically 20 to 30% too narrow, by our tests."], "caution": "Some of these results are doubtful; see the notes after them.", "values": {"gap_slope_with_pressure_meV_per_GPa": -24.4, "gap_slope_with_log_volume_eV": 0.51, "least_direct_gap_slope_with_log_volume_eV": -0.17, "hydrostatic_bulk_modulus_GPa": 21.0}, "structure": {"cell": {"a": 4.054, "b": 17.995, "c": 6.668}, "sites": [["Cs", "4d", 0, 0.3537, 0], ["C", "2a", 0, 0, 0.2811], ["C", "4d", 0, 0.0669, 0.9854], ["O", "2a", 0, 0, 0.4706], ["O", "4d", 0, 0.1258, 0.8815], ["O", "4d", 0, 0.2836, 0.531], ["N", "2a", 0, 0, 0.885], ["N", "4d", 0, 0.0671, 0.185], ["H", "2a", 0, 0, 0.7316], ["H", "8e", 0.189, 0.3138, 0.4902]], "relaxed_in": "r²SCAN", "starting_structure": "a calculated one from the Open Quantum Materials Database"}, "ground_state": {"method": "r²SCAN", "program": "dft", "energy_above_hull_meV_per_atom": 3, "band_gap_eV": 5.05, "magnetic_order": "none"}, "notes_on_the_results": {"notes": ["With 2% less and more volume (steps of 0.02 in ln V), and the shape and atoms relaxed, the pressure changes by +0.44 and −0.40 GPa, which is a bulk modulus of 21.0 GPa. Each 1% of volume changes a by 0.65%, b by 0.19% and c by 0.16%.", "The r²SCAN gap changes by −12 meV when squeezed and by +9 meV when stretched, so dE/d ln V is 0.51 eV and dE/dP is −24.4 meV per GPa.", "The least direct gap changes by +3 meV when squeezed and by −4 meV when stretched, so its dE/d ln V is −0.17 eV and its dE/dP is 8.3 meV per GPa.", "A slope of under 1 eV in the volume is within the method's error, so even its sign is unsure."]}, "run_times": {"this_property": ["r²SCAN relaxation in a fixed cell, 8 runs (18 atoms, 200 k-points): from 9 s (2 steps) to 33 s (6 steps) on 16 vCPUs, summing to 2.9 min.", "r²SCAN single point with band energies, 3 runs (18 atoms, 40 k-points): from 27 s (bands at 40 k-points) to 30 s (bands at 42 k-points) on 4 vCPUs (Intel Xeon), summing to 85 s.", "Together these used 52 vCPU-minutes."]}}